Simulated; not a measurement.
{"material": "GaN/Al₀.₅Ga₀.₅N on ZnO(10−10)", "family": "junctions of wurtzite nitrides and oxides", "design": {"substrate": "ZnO", "face": "10-10", "first": "GaN", "second": "Al0.5Ga0.5N"}, "junction": "GaN/Al₀.₅Ga₀.₅N on ZnO(10−10)", "substrate": "ZnO", "face": "10-10", "method": "VASP. Each layer is strained to the substrate's lattice and relaxed in r²SCAN+rVV10. Its band edges are HSE06's, plus the shift that spin–orbit coupling gives the valence edge in r²SCAN. A superlattice of the two, relaxed in r²SCAN, lines them up. An alloy's conduction edge is the centre of its lowest unfolded valley.", "check_against_measurements": {"summary": "Against ten measured wurtzite junctions, all with GaN or ZnO as one side, changes in the barrier for holes were worse than predicting none. That comes from ScAlN on GaN, which missed a second-hand value (Jin et al., 2020, as quoted by Lonergan et al., 2026) by 0.79 eV. Our DFT code gives the same barrier within 0.01, and the cause is unchecked. Scandium was left out of these rules after that was seen. The other nine missed by 0.07 on average, where their measured barriers average only 0.11 and none is over 0.25, so they miss the bar too. Of four barriers for electrons, two came out at about half the measured value, and one at over twice it. Larger barriers are unchecked, and the gaps weren't scored.", "properties": {"barrier for electrons": {"bar": "missed, with only four measured junctions against the six needed, which were 0.18 eV off on barriers that average 0.33", "least_change_taken_as_resolved": "0.35 eV"}, "barrier for holes": {"bar": "missed, with an error in a change of 0.25 eV, or 0.09 without one junction with scandium, where predicting no change has 0.17 and the bar is half of that", "least_change_taken_as_resolved": "0.35 eV"}}, "failed": {"barrier for holes, counting one junction with scandium, which was then left out of the family": "an error in a change of 0.25 eV, against a bar of 0.09 and 0.17 for predicting no change"}}, "limits": "The atoms are at rest and the interfaces abrupt. Each layer is taken as coherent and uniform, whether or not it could be grown so. This method's gaps are mostly too small, by up to about 0.3 eV in cubic III–V compounds, 0.5 in cubic II–VI ones and 0.9 in ZnO, so it can close a narrow gap that is really open. An alloy's small cell can split its top valence bands without any strain, which lifts its valence edge. The small cell also mixes the valleys, so the conduction edge can lie 0.3 eV above the cell's lowest level, and is then uncertain by about 0.1.", "definition": "A barrier is the step in energy that a carrier meets in passing from the first layer into the second, as the mean of the superlattice's two interfaces. For electrons it is the second layer's conduction edge less the first's, and for holes the first layer's valence edge less the second's.", "barriers_eV": {"HSE06": {"electrons": 0.476, "holes": 0.261}, "HSE06 with spin–orbit coupling": {"electrons": 0.476, "holes": 0.262}}, "alignment_as_calculated": "of type I, with both carriers in the first layer, though its smaller barrier is near enough to zero for the method's error to change the type", "first_layer": {"material": "GaN", "cell": "four atoms", "unstrained_a_by_Vegards_law_A": 3.182, "mean_strain_in_plane_percent": 1.04, "strain_along_growth_axis_percent": -0.72, "mean_tensile_stress_in_plane_GPa": 4.0, "mean_bond_lengths_A": {"Ga–N": 1.956}, "band_gap_eV": {"HSE06": 3.047, "HSE06 with spin–orbit coupling": 3.047}, "HSE06_valleys_above_conduction_edge_eV": {"Γ": [0.0], "U": [2.27, 2.16, 2.27], "M": [3.37, 2.97, 3.37], "K": [3.2]}, "r2SCAN_splitting_of_top_two_valence_bands_eV": 0.112, "structure_before_relaxing": {"cell_A": [[5.214, 0.0, 0.0], [0.0, 3.228, 0.0], [0.0, -1.614, 2.739]], "symbols": ["Ga", "N", "Ga", "N"], "positions_A": [[1.304, 0.0, 1.826], [3.259, 0.0, 1.826], [3.91, 1.614, 0.913], [0.652, 1.614, 0.913]]}, "structure_after_relaxing": {"cell_A": [[5.214, 0.0, 0.0], [0.0, 3.228, 0.0], [0.0, -1.614, 2.736]], "symbols": ["Ga", "N", "Ga", "N"], "positions_A": [[1.3, 0.0, 1.821], [3.262, 0.0, 1.812], [3.907, 1.614, 0.915], [0.655, 1.614, 0.924]]}}, "second_layer": {"material": "Al0.5Ga0.5N", "cell": "one special quasirandom structure of 32 atoms", "unstrained_a_by_Vegards_law_A": 3.142, "mean_strain_in_plane_percent": 2.73, "strain_along_growth_axis_percent": -1.65, "mean_tensile_stress_in_plane_GPa": 10.6, "mean_bond_lengths_A": {"Al–N": 1.917, "Ga–N": 1.968}, "band_gap_eV": {"HSE06": 3.783, "HSE06 with spin–orbit coupling": 3.785}, "HSE06_valleys_above_conduction_edge_eV": {"Γ": [0.0], "U": [1.66, 1.54, 1.68], "K": [2.19], "M": [2.75, 2.23, 2.81]}, "r2SCAN_splitting_of_top_two_valence_bands_by_strain_and_the_cells_low_symmetry_eV": 0.26, "structure_before_relaxing": {"cell_A": [[10.428, 0.0, 0.0], [0.0, 6.456, 0.0], [0.0, -3.228, 5.355]], "symbols": ["Al", "N", "Al", "N", "Al", "N", "Al", "N", "Al", "N", "Ga", "N", "Ga", "N", "Al", "N", "Ga", "N", "Ga", "N", "Ga", "N", "Ga", "N", "Al", "N", "Ga", "N", "Ga", "N", "Al", "N"], "positions_A": [[1.304, 0.0, 1.785], [3.259, 0.0, 1.785], [3.91, 1.614, 0.892], [0.652, 1.614, 0.892], [1.304, -1.614, 4.462], [3.259, -1.614, 4.462], [3.91, 0.0, 3.57], [0.652, 0.0, 3.57], [1.304, 3.228, 1.785], [3.259, 3.228, 1.785], [3.91, 4.842, 0.892], [0.652, 4.842, 0.892], [1.304, 1.614, 4.462], [3.259, 1.614, 4.462], [3.91, 3.228, 3.57], [0.652, 3.228, 3.57], [6.518, 0.0, 1.785], [8.473, 0.0, 1.785], [9.124, 1.614, 0.892], [5.866, 1.614, 0.892], [6.518, -1.614, 4.462], [8.473, -1.614, 4.462], [9.124, 0.0, 3.57], [5.866, 0.0, 3.57], [6.518, 3.228, 1.785], [8.473, 3.228, 1.785], [9.124, 4.842, 0.892], [5.866, 4.842, 0.892], [6.518, 1.614, 4.462], [8.473, 1.614, 4.462], [9.124, 3.228, 3.57], [5.866, 3.228, 3.57]]}, "structure_after_relaxing": {"cell_A": [[10.428, 0.0, 0.0], [0.0, 6.456, 0.0], [0.0, -3.228, 5.352]], "symbols": ["Al", "N", "Al", "N", "Al", "N", "Al", "N", "Al", "N", "Ga", "N", "Ga", "N", "Al", "N", "Ga", "N", "Ga", "N", "Ga", "N", "Ga", "N", "Al", "N", "Ga", "N", "Ga", "N", "Al", "N"], "positions_A": [[1.321, 0.003, 1.778], [3.246, 0.034, 1.779], [3.881, 1.618, 0.897], [0.719, 1.615, 0.914], [1.319, -1.621, 4.453], [3.259, -1.619, 4.437], [3.882, -0.006, 3.571], [0.705, -0.038, 3.571], [1.312, 3.226, 1.785], [3.233, 3.192, 1.786], [3.903, 4.837, 0.906], [0.703, 4.841, 0.953], [1.316, 1.622, 4.446], [3.298, 1.618, 4.399], [3.895, 3.233, 3.567], [0.638, 3.268, 3.566], [6.498, 0.009, 1.779], [8.473, 0.005, 1.762], [9.147, 1.62, 0.901], [5.815, 1.653, 0.934], [6.498, -1.616, 4.454], [8.488, -1.649, 4.42], [9.148, -0.004, 3.577], [5.802, -0.002, 3.592], [6.502, 3.22, 1.787], [8.437, 3.223, 1.801], [9.135, 4.836, 0.905], [5.885, 4.805, 0.937], [6.507, 1.616, 4.446], [8.503, 1.649, 4.415], [9.133, 3.232, 3.565], [5.818, 3.23, 3.552]]}}, "superlattice_before_relaxing": {"cell_A": [[10.428, 0.0, 0.0], [0.0, 6.456, 0.0], [0.0, 0.0, 21.648]], "symbols": ["Ga", "N", "Ga", "N", "Ga", "N", "Ga", "N", "Ga", "N", "Ga", "N", "Ga", "N", "Ga", "N", "Ga", "N", "Ga", "N", "Ga", "N", "Ga", "N", "Ga", "N", "Ga", "N", "Ga", "N", "Ga", "N", "Ga", "N", "Ga", "N", "Ga", "N", "Ga", "N", "Ga", "N", "Ga", "N", "Ga", "N", "Ga", "N", "Ga", "N", "Ga", "N", "Ga", "N", "Ga", "N", "Ga", "N", "Ga", "N", "Ga", "N", "Ga", "N", "Al", "N", "Al", "N", "Al", "N", "Al", "N", "Al", "N", "Ga", "N", "Ga", "N", "Al", "N", "Ga", "N", "Ga", "N", "Ga", "N", "Ga", "N", "Al", "N", "Ga", "N", "Ga", "N", "Al", "N", "Al", "N", "Al", "N", "Al", "N", "Al", "N", "Al", "N", "Ga", "N", "Ga", "N", "Al", "N", "Ga", "N", "Ga", "N", "Ga", "N", "Ga", "N", "Al", "N", "Ga", "N", "Ga", "N", "Al", "N"], "positions_A": [[1.3, 0.0, 1.821], [3.262, 0.0, 1.812], [3.907, 1.614, 0.915], [0.655, 1.614, 0.924], [1.3, 4.842, 4.556], [3.262, 4.842, 4.548], [3.907, -0.0, 3.651], [0.655, 0.0, 3.66], [1.3, 3.228, 7.292], [3.262, 3.228, 7.284], [3.907, 4.842, 6.387], [0.655, 4.842, 6.396], [1.3, 1.614, 10.028], [3.262, 1.614, 10.02], [3.907, 3.228, 9.123], [0.655, 3.228, 9.132], [1.3, 3.228, 1.821], [3.262, 3.228, 1.812], [3.907, 4.842, 0.915], [0.655, 4.842, 0.924], [1.3, 1.614, 4.556], [3.262, 1.614, 4.548], [3.907, 3.228, 3.651], [0.655, 3.228, 3.66], [1.3, -0.0, 7.292], [3.262, 0.0, 7.284], [3.907, 1.614, 6.387], [0.655, 1.614, 6.396], [1.3, 4.842, 10.028], [3.262, 4.842, 10.02], [3.907, -0.0, 9.123], [0.655, -0.0, 9.132], [6.514, 0.0, 1.821], [8.476, 0.0, 1.812], [9.121, 1.614, 0.915], [5.869, 1.614, 0.924], [6.514, 4.842, 4.556], [8.476, 4.842, 4.548], [9.121, -0.0, 3.651], [5.869, 0.0, 3.66], [6.514, 3.228, 7.292], [8.476, 3.228, 7.284], [9.121, 4.842, 6.387], [5.869, 4.842, 6.396], [6.514, 1.614, 10.028], [8.476, 1.614, 10.02], [9.121, 3.228, 9.123], [5.869, 3.228, 9.132], [6.514, 3.228, 1.821], [8.476, 3.228, 1.812], [9.121, 4.842, 0.915], [5.869, 4.842, 0.924], [6.514, 1.614, 4.556], [8.476, 1.614, 4.548], [9.121, 3.228, 3.651], [5.869, 3.228, 3.66], [6.514, -0.0, 7.292], [8.476, 0.0, 7.284], [9.121, 1.614, 6.387], [5.869, 1.614, 6.396], [6.514, 4.842, 10.028], [8.476, 4.842, 10.02], [9.121, -0.0, 9.123], [5.869, -0.0, 9.132], [1.321, 0.003, 12.722], [3.246, 0.034, 12.723], [3.881, 1.618, 11.841], [0.719, 1.615, 11.857], [1.319, 4.835, 15.397], [3.259, 4.837, 15.381], [3.882, 6.45, 14.515], [0.705, 6.418, 14.515], [1.312, 3.226, 12.729], [3.233, 3.192, 12.729], [3.903, 4.837, 11.85], [0.703, 4.841, 11.897], [1.316, 1.622, 15.39], [3.298, 1.618, 15.343], [3.895, 3.233, 14.511], [0.638, 3.268, 14.51], [6.498, 0.009, 12.722], [8.473, 0.005, 12.706], [9.147, 1.62, 11.844], [5.815, 1.653, 11.877], [6.498, 4.84, 15.398], [8.488, 4.807, 15.364], [9.148, 6.452, 14.52], [5.802, 6.454, 14.536], [6.502, 3.22, 12.731], [8.437, 3.223, 12.745], [9.135, 4.836, 11.849], [5.885, 4.805, 11.881], [6.507, 1.616, 15.389], [8.503, 1.649, 15.359], [9.133, 3.232, 14.508], [5.818, 3.23, 14.496], [1.321, 3.231, 18.074], [3.246, 3.262, 18.075], [3.881, 4.846, 17.193], [0.719, 4.843, 17.21], [1.319, 1.607, 20.749], [3.259, 1.609, 20.733], [3.882, 3.222, 19.867], [0.705, 3.19, 19.867], [1.312, 6.454, 18.081], [3.233, 6.42, 18.082], [3.903, 1.609, 17.202], [0.703, 1.613, 17.249], [1.316, 4.85, 20.742], [3.298, 4.846, 20.695], [3.895, 0.005, 19.863], [0.638, 0.04, 19.862], [6.498, 3.237, 18.075], [8.473, 3.233, 18.058], [9.147, 4.848, 17.197], [5.815, 4.881, 17.23], [6.498, 1.612, 20.75], [8.488, 1.579, 20.716], [9.148, 3.224, 19.873], [5.802, 3.226, 19.888], [6.502, 6.448, 18.083], [8.437, 6.451, 18.097], [9.135, 1.608, 17.201], [5.885, 1.577, 17.233], [6.507, 4.844, 20.742], [8.503, 4.877, 20.711], [9.133, 0.004, 19.86], [5.818, 0.002, 19.848]]}, "superlattice_after_relaxing": {"cell_A": [[10.428, 0.0, 0.0], [0.0, 6.456, 0.0], [0.0, 0.0, 21.648]], "symbols": ["Ga", "N", "Ga", "N", "Ga", "N", "Ga", "N", "Ga", "N", "Ga", "N", "Ga", "N", "Ga", "N", "Ga", "N", "Ga", "N", "Ga", "N", "Ga", "N", "Ga", "N", "Ga", "N", "Ga", "N", "Ga", "N", "Ga", "N", "Ga", "N", "Ga", "N", "Ga", "N", "Ga", "N", "Ga", "N", "Ga", "N", "Ga", "N", "Ga", "N", "Ga", "N", "Ga", "N", "Ga", "N", "Ga", "N", "Ga", "N", "Ga", "N", "Ga", "N", "Al", "N", "Al", "N", "Al", "N", "Al", "N", "Al", "N", "Ga", "N", "Ga", "N", "Al", "N", "Ga", "N", "Ga", "N", "Ga", "N", "Ga", "N", "Al", "N", "Ga", "N", "Ga", "N", "Al", "N", "Al", "N", "Al", "N", "Al", "N", "Al", "N", "Al", "N", "Ga", "N", "Ga", "N", "Al", "N", "Ga", "N", "Ga", "N", "Ga", "N", "Ga", "N", "Al", "N", "Ga", "N", "Ga", "N", "Al", "N"], "positions_A": [[1.308, 0.005, 1.812], [3.27, 0.0, 1.808], [3.904, 1.612, 0.895], [0.684, 1.612, 0.872], [1.308, 4.841, 4.551], [3.27, 4.841, 4.548], [3.914, 0.0, 3.648], [0.664, 0.002, 3.654], [1.308, 3.227, 7.295], [3.269, 3.225, 7.289], [3.912, 4.843, 6.392], [0.664, 4.843, 6.395], [1.315, 1.616, 10.046], [3.286, 1.616, 10.065], [3.913, 3.223, 9.129], [0.665, 3.225, 9.137], [1.308, 3.222, 1.808], [3.271, 3.227, 1.804], [3.915, 4.843, 0.908], [0.664, 4.843, 0.923], [1.308, 1.614, 4.555], [3.27, 1.614, 4.547], [3.914, 3.227, 3.646], [0.664, 3.225, 3.65], [1.308, 0.002, 7.297], [3.27, 0.003, 7.292], [3.914, 1.614, 6.387], [0.663, 1.614, 6.396], [1.306, 4.842, 10.035], [3.268, 4.842, 10.015], [3.913, 0.007, 9.134], [0.664, 0.005, 9.14], [6.522, 0.002, 1.832], [8.487, 0.003, 1.821], [9.139, 1.607, 0.913], [5.871, 1.61, 0.935], [6.52, 4.842, 4.559], [8.484, 4.841, 4.547], [9.13, 0.001, 3.655], [5.876, 0.0, 3.666], [6.521, 3.228, 7.288], [8.484, 3.228, 7.278], [9.129, 4.843, 6.386], [5.876, 4.843, 6.397], [6.509, 1.621, 10.035], [8.479, 1.619, 10.014], [9.128, 3.226, 9.113], [5.876, 3.228, 9.121], [6.521, 3.224, 1.823], [8.488, 3.224, 1.806], [9.127, 4.847, 0.919], [5.88, 4.845, 0.94], [6.521, 1.614, 4.559], [8.484, 1.615, 4.548], [9.129, 3.227, 3.648], [5.878, 3.227, 3.662], [6.52, 0.001, 7.295], [8.484, 0.001, 7.283], [9.129, 1.614, 6.385], [5.876, 1.613, 6.396], [6.519, 4.837, 10.024], [8.488, 4.839, 10.008], [9.127, 0.003, 9.122], [5.878, 0.002, 9.137], [1.314, -0.001, 12.729], [3.24, 0.036, 12.727], [3.888, 1.621, 11.86], [0.689, 1.617, 11.908], [1.311, 4.836, 15.401], [3.251, 4.837, 15.381], [3.874, 6.45, 14.517], [0.696, 6.415, 14.519], [1.304, 3.231, 12.74], [3.225, 3.193, 12.736], [3.896, 4.836, 11.856], [0.695, 4.841, 11.897], [1.306, 1.622, 15.389], [3.29, 1.618, 15.344], [3.886, 3.234, 14.515], [0.629, 3.272, 14.517], [6.489, 0.006, 12.713], [8.462, 0.002, 12.698], [9.131, 1.626, 11.848], [5.816, 1.658, 11.867], [6.49, 4.84, 15.397], [8.479, 4.806, 15.366], [9.138, 6.449, 14.517], [5.795, 6.454, 14.53], [6.495, 3.223, 12.728], [8.425, 3.226, 12.751], [9.129, 4.831, 11.845], [5.875, 4.801, 11.864], [6.501, 1.617, 15.386], [8.497, 1.648, 15.36], [9.125, 3.233, 14.51], [5.809, 3.231, 14.492], [1.314, 3.232, 18.071], [3.24, 3.266, 18.072], [3.874, 4.846, 17.189], [0.711, 4.843, 17.209], [1.305, 1.605, 20.731], [3.236, 1.607, 20.687], [3.875, 3.226, 19.862], [0.696, 3.192, 19.86], [1.304, 6.452, 18.076], [3.225, 6.417, 18.075], [3.896, 1.609, 17.203], [0.696, 1.613, 17.248], [1.309, 4.85, 20.735], [3.292, 4.847, 20.699], [3.888, -0.0, 19.853], [0.629, 0.036, 19.852], [6.489, 3.238, 18.079], [8.464, 3.233, 18.065], [9.138, 4.847, 17.199], [5.808, 4.881, 17.229], [6.505, 1.605, 20.744], [8.486, 1.574, 20.722], [9.141, 3.225, 19.882], [5.796, 3.226, 19.899], [6.493, 6.447, 18.082], [8.428, 6.449, 18.1], [9.126, 1.607, 17.205], [5.879, 1.577, 17.232], [6.504, 4.849, 20.746], [8.493, 4.88, 20.722], [9.127, 0.002, 19.862], [5.809, 0.001, 19.844]]}, "run_times": ["r²SCAN+rVV10 relaxation of a strained layer in VASP, 2 runs (4 to 32 atoms): 100 to 1,345 s each on 16 vCPUs (AMD EPYC).", "r²SCAN and HSE06 levels of a strained layer in VASP, 2 runs (4 to 32 atoms): 238 to 2,060 s each on 16 vCPUs (AMD EPYC, Intel Xeon).", "r²SCAN levels of a strained layer, without and with spin–orbit coupling, in VASP, 2 runs (4 to 32 atoms): 80 to 1,315 s each on 16 vCPUs (AMD EPYC).", "r²SCAN relaxation of the superlattice in VASP (128 atoms): 1,159 s on 60 vCPUs (Intel Xeon)."]}